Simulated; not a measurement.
{"what": "The least recoil energy that knocks Hf off a surface, as in sputtering and in the ion step of plasma atomic layer etching", "surface": "hydroxylated monoclinic HfO₂(-111), with 2.3 terminal OH and 2.3 bridging OH per nm², then modified (OH replaced by F: 4 in the cell, or 3.1 per nm²)", "kick": "It's given to the Hf atom, along the outward normal.", "series": "Other records change the material, its ending, the modifier, its coverage, the kicked atoms or the angle.", "method": "Born–Oppenheimer molecular dynamics in plane-wave PAW DFT, with r²SCAN in VASP, a cutoff of 400 eV and no dipole correction. It has Γ alone, Gaussian smearing of 0.08 eV, whose free energy it follows, and the PAW files F, H, Hf_pv and O.", "search": "The kicked atoms are given one common velocity, and the rest start still, at 0 K. Velocity Verlet moves them on VASP's forces, with no thermostat and a time step that keeps each move under about 0.1 Å. As bonds stretch, the electrons are solved again from spin-polarised starts, and a lower state is taken. A trial near the threshold then goes back to about where that state became the lower. The energy that it still gains is added to the outward motion of the kicked atoms and their ligands. A trial ends once the leading atom has turned back, or has come clear, with whatever it carries, by 2.5 Å more than the covalent radii's sum and at least 4 Å, or by 0.8 Å less once it's over the whole slab and pulled by under 0.2 eV/Å. One that does neither in 1.6 ps or 700 steps, or that nears the slab's next image, counts as not leaving. One that is clear counts as leaving if it has energy to spare. That is its kinetic energy along the normal, less the binding that remains and the numerical drift of the total energy, of which a hot molecule, or one with atoms that weren't kicked, is charged only its rise's share. The binding comes from the slab and the fragment calculated apart, each neutral and as it stands. Kicks are tried until one that takes it off and one that doesn't lie within 6%. That assumes that a stronger kick never does less, which can fail where the atom runs into others or can take them with it. Where that seemed likely, a weaker kick was tried too.", "limits": "This is one site and one direction, and counts only the first flight. What leaves is taken to be neutral, and the electrons stay in their lowest state that was found. Their total spin is free to change, which a real flight may be too quick for, and would then cost more. There are no vibrations, which would spread the threshold, and no spin–orbit coupling, which would lower it for a heavy open-shell atom. It isn't the ion energy at which sputtering begins, since an ion passes on only part of its energy, and that has to be turned outwards.", "check_against_measurements": "Three thresholds in r²SCAN were checked against electron-beam damage. A threshold's largest part is the energy to free an atom, which was checked by 24 elements' cohesive energies, without zero-point or spin–orbit terms. In r²SCAN those are a mean of 0.36 eV (6%) off, and the differences between elements 0.51 eV (25%), of which 94% have the right sign. The three thresholds meet the marks that were set beforehand, and those differences miss theirs, of 20%. Neither check has a surface of this sort, so it's unchecked.", "slab": "Hf₃₆F₄H₈O₇₄, over 131 Å². The slab was cut from the bulk crystal, with 3 trilayers, of which the lowest is held. Water was split on it, at places that were sought with the learned potential PET-MAD and ranked in r²SCAN+rVV10. Its back has the same ending, which is held too. Of the surface before its modification: A terminal OH can lean over to bridge two Hf at almost no change of energy, so an adsorbate can move it. On the like face of ZrO₂ every OH is bridging. The modified layer is the lowest, in r²SCAN+rVV10 in our DFT code, of those that learned potentials proposed after 5,264 trial structures. A plasma leaves a layer that is less ordered, and often thicker. Its lattice is r²SCAN+rVV10's, from our DFT code. Its free atoms were relaxed in r²SCAN in VASP, to a largest force of 0.03 eV/Å.", "threshold_in_r²SCAN": {"eV": 23.6, "between_eV": [23.28, 24.01], "found": "as the middle of those two kicks, to within 1.5%", "the_Hf_leaves_just_above_it_as": "HfFO(OH)"}, "the_kicked_atoms": {"about": "In r²SCAN, before the kick. Bonds are judged by distance, up to 1.25 times the covalent radii's sum, but none is counted between a compound's cations, and only one for an H on a non-metal. Bader's charges scatter by about 0.1 e between like atoms.", "kicked_mass_Da": 178.5, "depth_of_the_Hf_under_the_highest_atom_Å": 2.01, "bonds_to_the_rest_Å": {"Hf–O": [2.04, 2.08, 2.1, 2.14, 2.2, 2.21], "Hf–F": [2.54]}, "in_the_way": "Going straight, a kicked Hf would pass 1.90 Å from O 114. They're 2.14 Å apart at rest, and their covalent radii sum to 2.41. That atom is carried off too.", "Bader_charges_e": {"the_kicked_Hf": 2.67, "mean_of_the_atoms_that_hold_it": {"F": -0.78, "O": -1.31}}, "the_slab's_gap_on_these_k_points_eV": 4.91}, "frozen_removal_energy": {"about": "The energy to take the kicked atoms far away with every atom frozen, theirs and the slab's, as single points on the r²SCAN structure. The slab and the free atoms are each neutral, and each the lowest that a few starting spins led to. The other methods start from r²SCAN's electronic states, and only rVV10 has long-range dispersion. Nothing relaxes, so it's more than a desorption energy.", "eV": {"r²SCAN": 25.5, "r²SCAN+rVV10": 25.83, "PBEsol": 25.3, "RPBE": 22.94, "HSE06": 25.65}, "the_methods": "agree that it costs energy", "spread_eV": 2.89, "spread_%_of_r²SCAN's": 11.3, "moments_in_r²SCAN_μB": {"free Hf": 2, "the slab that is left": 4.0}}, "trials_in_r²SCAN": [{"kick_eV": 22.07, "outcome": "the Hf turned back", "after_fs": 239, "steps_calculated": 167, "highest_rise_Å": 3.61, "drift_of_the_total_energy_%_of_the_kick": 3.2}, {"kick_eV": 23.28, "outcome": "the Hf turned back", "after_fs": 276, "steps_calculated": 192, "highest_rise_Å": 4.29, "drift_of_the_total_energy_%_of_the_kick": 3.8}, {"kick_eV": 24.01, "outcome": "HfFO(OH) leaves", "after_fs": 236, "steps_calculated": 160, "highest_rise_Å": 5.13, "binding_that_remains_eV": 0.31, "spare_eV": 1.16, "drift_of_the_total_energy_%_of_the_kick": 3.0}, {"kick_eV": 26.12, "outcome": "HfFO(OH) leaves", "after_fs": 187, "steps_calculated": 128, "highest_rise_Å": 4.99, "kinetic_energy_along_the_normal_eV": 4.22, "binding_that_remains_eV": 0.23, "spare_eV": 3.71, "drift_of_the_total_energy_%_of_the_kick": 2.5}, {"kick_eV": 36.0, "outcome": "HfFO(OH) leaves", "after_fs": 155, "steps_calculated": 104, "highest_rise_Å": 5.99, "kinetic_energy_along_the_normal_eV": 11.06, "binding_that_remains_eV": 0.2, "spare_eV": 10.64, "gained_by_changes_of_spin_state_eV": 0.07, "drift_of_the_total_energy_%_of_the_kick": 0.9}], "the_slowest_flight_that_left": {"about": "In r²SCAN, after the kick of 24.01 eV. The rise, the kinetic energy and the pull are along the normal, for the centre of mass of the kicked atoms with any ligands that hung on them, less any that have broken away. Their moment is that within the PAW spheres, which hold only part of it.", "columns": ["fs", "rise_Å", "kinetic_energy_eV", "the_cell's_potential_energy_eV", "pull_back_eV_per_Å", "moment_μB"], "rows": [[10.3, 0.52, 22.09, 1.81, 6.52, 0.0], [20.8, 1.01, 18.36, 4.66, 8.09, 0.0], [32.8, 1.51, 14.27, 7.36, 8.13, 0.0], [46.3, 2.0, 10.23, 10.52, 8.37, 0.0], [64.3, 2.53, 6.11, 13.11, 6.57, 0.0], [86.8, 3.02, 2.74, 14.25, 8.33, 0.0], [124.3, 3.5, 1.72, 14.12, 1.7, 0.0], [163.87, 4.02, 2.25, 15.83, -5.43, 0.0], [193.87, 4.5, 2.2, 13.71, -0.68, 0.0], [225.98, 5.01, 1.58, 16.85, 4.56, 0.0]], "hardest_pull_eV_per_Å": 8.37, "at_a_rise_of_Å": 2.0, "as_HfFO(OH)_comes_clear": {"angle_from_the_normal_deg": 37, "kinetic_energy_of_its_sideways_motion_eV": 0.98, "kinetic_energy_of_its_rotation_and_vibration_eV": 2.22, "kinetic_energy_of_the_slab_eV": 3.95, "largest_move_of_an_atom_of_the_slab_Å": 0.67}}, "least_energy_of_a_particle_that_could_give_the_kick": {"about": "By the kinematics of one elastic head-on collision, from the r²SCAN threshold. They hold only for one direct hit from behind the atom, as by an electron that has crossed a thin foil, and aren't thresholds for a plasma's ions.", "an_ion_eV": {"He": 276.0, "Ne": 64.8, "Ar": 39.6, "Kr": 27.2, "Xe": 24.2}, "an_electron_keV": 981.0}, "tests_of_the_method": {"The frozen removal energy in r²SCAN on a shifted 2×2 mesh": {"eV": 25.53, "difference_eV": 0.03, "difference_%": 0.1}}, "structure": {"about": "In Å, with atoms counted from 0.", "cell": [[11.87, 0.0, 0.0], [-4.945, 11.033, 0.0], [0.0, 0.0, 25.2]], "symbols": ["H", "H", "H", "O", "O", "O", "H", "H", "H", "O", "O", "O", "O", "O", "O", "O", "O", "O", "Hf", "Hf", "Hf", "O", "O", "O", "Hf", "Hf", "Hf", "Hf", "Hf", "Hf", "O", "O", "O", "Hf", "Hf", "Hf", "O", "O", "O", "O", "O", "O", "O", "O", "O", "O", "O", "O", "O", "O", "O", "O", "O", "O", "Hf", "Hf", "Hf", "Hf", "Hf", "Hf", "O", "O", "O", "Hf", "Hf", "Hf", "O", "O", "O", "Hf", "Hf", "Hf", "O", "O", "O", "O", "O", "O", "O", "O", "O", "O", "O", "O", "O", "O", "O", "O", "O", "O", "Hf", "Hf", "Hf", "O", "O", "O", "Hf", "Hf", "Hf", "Hf", "Hf", "Hf", "O", "O", "O", "Hf", "Hf", "Hf", "O", "O", "O", "O", "O", "O", "O", "O", "F", "F", "F", "F", "H", "H"], "positions": [[0.148, 4.439, 2.0], [6.411, 8.122, 2.001], [5.751, 0.775, 2.004], [0.933, 4.409, 2.553], [7.196, 8.091, 2.554], [6.536, 0.742, 2.556], [1.708, 5.995, 2.787], [-3.897, 9.674, 2.787], [7.313, 2.317, 2.789], [2.221, 6.74, 3.193], [-3.384, 10.418, 3.194], [7.827, 3.063, 3.194], [-0.62, 7.793, 3.717], [10.59, 0.437, 3.717], [4.985, 4.115, 3.717], [4.84, 7.878, 3.891], [4.18, 0.523, 3.891], [-1.425, 4.201, 3.891], [9.5, 2.307, 4.263], [-1.71, 9.662, 4.263], [3.895, 5.984, 4.263], [2.403, 9.348, 4.307], [8.008, 5.67, 4.308], [1.743, 1.992, 4.309], [-1.849, 6.241, 4.467], [4.416, 9.918, 4.467], [3.756, 2.563, 4.468], [0.655, 3.841, 4.484], [6.92, 7.519, 4.484], [6.26, 0.164, 4.485], [-2.957, 8.05, 4.527], [8.253, 0.694, 4.528], [2.648, 4.372, 4.528], [1.168, 7.764, 4.787], [0.508, 0.409, 4.787], [6.774, 4.087, 4.787], [0.213, 5.793, 5.187], [6.478, 9.47, 5.187], [5.817, 2.116, 5.188], [-0.556, 2.245, 5.378], [5.71, 5.923, 5.378], [0.104, 9.6, 5.378], [2.897, 6.879, 5.728], [-2.708, 10.556, 5.728], [8.502, 3.201, 5.728], [-1.892, 6.47, 6.438], [4.371, 10.136, 6.429], [3.712, 2.773, 6.419], [6.619, 0.146, 6.789], [7.283, 7.517, 6.828], [1.009, 3.858, 6.78], [0.866, 7.659, 6.944], [6.469, 3.99, 6.942], [0.189, 0.291, 6.934], [-0.13, 5.662, 7.27], [5.504, 1.974, 7.284], [6.156, 9.341, 7.289], [5.985, 5.97, 7.611], [-0.274, 2.291, 7.532], [0.377, 9.644, 7.572], [4.224, 0.409, 7.543], [4.885, 7.768, 7.554], [-1.394, 4.089, 7.534], [-2.688, 10.859, 7.73], [2.935, 7.214, 7.741], [8.51, 3.494, 7.748], [9.644, 1.675, 7.736], [-1.588, 9.023, 7.712], [4.009, 5.374, 7.717], [-2.848, 7.463, 8.014], [8.358, 0.117, 7.979], [2.771, 3.78, 7.933], [8.039, 5.466, 8.346], [2.412, 9.167, 8.348], [1.754, 1.797, 8.281], [1.632, 5.659, 8.519], [7.232, 1.962, 8.482], [-3.97, 9.32, 8.549], [-1.06, 6.582, 8.879], [5.159, 10.247, 8.847], [4.536, 2.978, 8.814], [5.991, 6.267, 9.632], [0.366, 9.947, 9.598], [-0.211, 2.734, 9.538], [-2.327, 10.931, 9.824], [8.809, 3.519, 9.908], [3.254, 7.257, 9.912], [-3.209, 7.347, 10.091], [3.074, 11.072, 10.056], [2.39, 3.645, 9.992], [2.114, 9.077, 10.488], [7.734, 5.368, 10.462], [1.508, 1.698, 10.441], [0.14, 5.068, 11.091], [6.383, 8.835, 11.161], [5.578, 1.379, 10.78], [-3.563, 9.377, 10.719], [7.563, 1.94, 10.794], [2.031, 5.638, 10.569], [-1.08, 6.863, 10.829], [5.161, 10.619, 10.784], [4.483, 3.224, 10.772], [0.95, 7.439, 10.943], [6.494, 3.774, 10.953], [0.204, 0.151, 10.606], [-1.25, 3.465, 11.033], [-0.676, 10.836, 11.114], [4.977, 7.243, 11.273], [-1.515, 8.811, 11.256], [3.884, 5.182, 11.344], [9.697, 1.585, 11.355], [-2.315, 5.311, 11.504], [3.913, 9.12, 11.458], [3.266, 1.729, 11.51], [1.048, 10.05, 12.111], [0.386, 2.55, 12.081], [4.547, 7.116, 13.127], [7.398, 1.477, 12.688], [6.793, 6.3, 12.02], [-2.889, 10.514, 12.315], [0.271, 1.927, 12.81], [1.565, 10.713, 12.608]], "held_atoms": [0, 1, 2, 3, 4, 5, 6, 7, 8, 9, 10, 11, 12, 13, 14, 15, 16, 17, 18, 19, 20, 21, 22, 23, 24, 25, 26, 27, 28, 29, 30, 31, 32, 33, 34, 35, 36, 37, 38, 39, 40, 41, 42, 43, 44], "kicked_atoms": [106], "direction_of_the_kick": [0, 0, 1], "moves_of_over_0.2_Å_by_the_end_of_the_trial_at_24.01_eV": {"O 60": [0.02, 0.09, 0.19], "Hf 64": [0.11, -0.17, 0.02], "Hf 71": [0.11, -0.11, 0.22], "O 73": [0.27, -0.15, -0.06], "O 75": [0.23, -0.2, 0.2], "O 78": [0.18, -0.08, 0.12], "O 80": [0.22, 0.11, 0.06], "O 82": [0.16, -0.47, -0.03], "O 83": [-0.15, -0.26, 0.07], "O 84": [-0.49, 0.0, 0.06], "O 85": [0.12, 0.2, -0.05], "O 86": [0.02, -0.17, 0.12], "O 89": [0.22, -0.23, 0.38], "Hf 90": [0.12, -0.16, -0.2], "Hf 92": [-0.33, -0.08, 0.08], "O 94": [-0.02, -0.14, -0.24], "O 95": [-0.01, 0.27, 0.37], "Hf 97": [0.01, -0.02, 0.22], "Hf 98": [0.05, -0.09, 0.28], "Hf 101": [0.36, 0.19, 0.05], "O 102": [0.14, -0.05, 0.39], "O 103": [0.23, 0.17, 0.05], "O 104": [-0.02, -0.09, 0.66], "Hf 106": [-1.53, 0.51, 5.13], "O 108": [-0.31, -0.19, 0.49], "O 109": [0.06, -0.03, 0.29], "O 110": [-0.08, -0.07, 0.22], "O 111": [0.02, 0.04, 0.23], "O 113": [-1.9, -1.47, 3.89], "O 114": [-1.92, 1.8, 2.6], "F 116": [0.3, 0.03, 0.1], "F 117": [0.09, 0.62, 0.19], "F 118": [0.22, 0.03, 0.14], "F 119": [-0.66, 0.42, 5.3], "H 120": [-0.2, 0.18, 0.19], "H 121": [-1.64, 0.68, 1.8]}}, "run_times": ["r²SCAN relaxation in VASP (122 atoms): 883 s on 32 vCPUs (AMD EPYC).", "single point in VASP (r²SCAN), 7 runs (117 to 122 atoms): 145 to 1,840 s each on 32 vCPUs (AMD EPYC, Intel Xeon).", "single points of a free atom or molecule in VASP, in several spin states (r²SCAN), 4 runs (1 to 5 atoms): 139 to 712 s each on 16 vCPUs (AMD EPYC, Intel Xeon).", "a leg of a r²SCAN trajectory in VASP, 16 runs (122 atoms): 1,270 to 5,887 s each on 32 vCPUs (AMD EPYC, Intel Xeon).", "single points in VASP (r²SCAN, r²SCAN+rVV10, PBEsol, RPBE), 2 runs (121 to 122 atoms): 297 to 1,693 s each on 32 vCPUs (AMD EPYC).", "single points of a free atom or molecule in VASP, in several spin states (r²SCAN, r²SCAN+rVV10, PBEsol, RPBE) (1 atoms): 642 s on 16 vCPUs (AMD EPYC).", "r²SCAN single point in VASP, with Bader's charges by critic2 (122 atoms): 197 s on 32 vCPUs (Intel Xeon).", "single points in VASP (r²SCAN, HSE06), 2 runs (121 to 122 atoms): 868 to 4,131 s each on 32 vCPUs (AMD EPYC, Intel Xeon).", "single points of a free atom or molecule in VASP, in several spin states (r²SCAN, HSE06) (1 atoms): 798 s on 16 vCPUs (Intel Xeon)."]}